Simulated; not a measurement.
{"formula": "La2Au3ZnGa4", "space_group": "P-4m2", "property": "Bader charges", "method": {"name": "r²SCAN, with Bader's analysis of the density", "program": "our DFT code", "known_error": "In our tests on over 100 crystals, our DFT code's and VASP's mean charges of an element differed by 0.01 e in the median, and by about 0.3 e at most, in perchlorates, where our DFT code's match a calculation with all the electrons."}, "notes": ["Sites are numbered by element in the order of the structure's list, and are given only where an element's atoms differ by 0.05 e or more.", "A Bader charge is not an oxidation state: in a salt it's usually smaller, and in an alloy it also counts how the atoms share the space.", "Our own script averages the atoms' charges, and gives any maximum of the density on a bond between two like atoms of a non-metal or metalloid to those atoms.", "Electrons between the atoms, as in an electride, count as an atom's unless the density has a maximum there.", "The values leave out spin–orbit coupling."], "structure": {"cell": {"a": 4.4, "c": 10.611}, "sites": [["La", "2g", 0, 0.5, 0.248], ["Au", "1a", 0, 0, 0], ["Au", "2g", 0, 0.5, 0.6303], ["Zn", "1b", 0.5, 0.5, 0], ["Ga", "1c", 0.5, 0.5, 0.5], ["Ga", "1d", 0, 0, 0.5], ["Ga", "2g", 0, 0.5, 0.8691]], "relaxed_in": "r²SCAN", "starting_structure": "a calculated one from the Alexandria database"}, "values": {"mean_charges_e": {"La": 1.62, "Au": -1.27, "Zn": -0.09, "Ga": 0.16}, "charges_of_unlike_sites_e": {"Au1": -1.12, "Au2": -1.34, "Ga1": 0.34, "Ga2": 0.33, "Ga3": -0.01}, "mean_basin_volumes_Å3": {"La": 22.5, "Au": 25.7, "Zn": 17.1, "Ga": 16.6}}, "ground_state": {"method": "r²SCAN", "program": "our DFT code", "energy_above_hull_meV_per_atom": 0, "magnetic_order": "none"}, "run_times": {"this_property": ["Our DFT code, r²SCAN single point with Bader charges (10 atoms, 432 k-points): 47 s on 4 vCPUs (AMD EPYC)."]}}